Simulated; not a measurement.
{"formula": "Ce2VO2Se2", "space_group": "C2/m", "property": "magnetic ground state among collinear orders", "method": {"name": "r²SCAN", "program": "dft", "known_error": "On compounds of Ce, Yb and the actinides in our tests, it told rightly whether a magnet has a net moment or is an antiferromagnet in 29 of 41, and gave moments to 30 of 43 that have no magnetic order. Its competing phases and elements may have used any of our builds. Put on one zero, their energies agreed within 0.13 meV per atom in nine of ten, but about one magnetic run in fifty ended in another state."}, "notes": ["The moments are spins alone, and a site's is that within a sphere whose radius is about 0.4 of its atom's shortest bond.", "r²SCAN leaves the 4f electron of trivalent Ce at the Fermi level, which can make an insulator a metal. A partly filled 4f shell has several states in r²SCAN, and a calculation can end in one that is up to 0.1 eV per atom above the lowest.", "Beside the open 4f shell of trivalent Ce, Eu or Yb, the gap in r²SCAN usually opens at the 4f levels, and was 4 to 8 times too narrow in our tests on five oxides.", "The moment on Ce is the spin alone, without the orbital moment, which opposes the spin and is usually larger."], "caution": "Some of these results are doubtful; see the notes after them.", "values": {"magnetic_order": "ferromagnetic", "kind_of_order_is_decided_in_this_method": false, "net_moment_μB_per_formula_unit": 5.0, "magnetisation_T": 0.43, "site_moments_μB": {"Ce": 0.96, "V": 2.08}, "list_of_orders": [{"order": "parallel spins", "energy_meV_per_magnetic_atom": 0}, {"order": "spins opposed in none of the V–V pairs at 3.92 Å, all at 6.60 Å and all at 7.03 Å", "energy_meV_per_magnetic_atom": 0.4}, {"order": "spins opposed in all of the V–V pairs at 3.92 Å, half at 6.60 Å and none at 7.03 Å", "energy_meV_per_magnetic_atom": 0.5}, {"order": "spins opposed in all of the V–V pairs at 3.92 Å, half at 6.60 Å and all at 7.03 Å", "energy_meV_per_magnetic_atom": 1.8}, {"order": "Ce opposed to V", "energy_meV_per_magnetic_atom": 15.9}]}, "structure": {"cell": {"a": 11.713, "b": 3.92, "c": 7.03, "beta": 122.33}, "sites": [["Ce", "4i", 0.1954, 0, 0.7421], ["V", "2a", 0, 0, 0], ["O", "4i", 0.1988, 0, 0.0822], ["Se", "4i", 0.4438, 0, 0.6942]], "relaxed_in": "r²SCAN", "starting_structure": "a calculated one from the Alexandria database"}, "ground_state": {"method": "r²SCAN", "program": "dft", "energy_above_hull_meV_per_atom": 0}, "notes_on_the_results": {"notes": ["By their coarse meshes of k-points, the list's energies can be several meV off.", "The magnetic order is undecided, since the lowest states are too close to rank with confidence. One of them has opposed spins and no net moment, and the values are for another.", "No state is clearly lower than this one, of those found from 15 collinear starts. The list's distances and energies, per Ce or V atom, are from rougher runs with fewer k-points, on the structure relaxed from parallel spins. With the two compared states relaxed and with the full k-points, the best other state (spins opposed in all of the pairs at 3.92 Å, half at 6.60 Å and none at 7.03 Å) lies 0.3 meV per Ce or V atom lower. That is so slight that parallel spins are shown by convention. The gap depends on the order: in r²SCAN and on the same k-points, another state, with opposed spins and no net moment, has a gap that is 0.17 eV wider. The list leaves out further states, from +2.7 up."]}}